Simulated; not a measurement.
{"formula": "TaW2Se4S2", "space_group": "R3m", "property": "electric field gradients and quadrupole couplings", "method": {"name": "r²SCAN+rVV10", "program": "dft", "known_error": "These runs use the DFT code's usual PAW data, as the ground state did."}, "notes": ["The gradients are for atoms at rest. Vzz is the tensor's principal value of largest size. A coupling is the size of eQVzz/h, for the isotope's tabulated quadrupole moment Q (Stone, IAEA, INDC(NDS)-0833, 2021). A site's number counts its element's sites in the structure's order.", "Spin–orbit coupling is left out, which can move the gradients at and beside Ta and W. In our tests it moved some heavy elements' by next to nothing, and Bi's in Bi₂Se₃ by over half.", "We haven't compared a gradient at W1 and W2 with measurement, so the known error doesn't cover it.", "The gradients are those of the magnetic state, whose order, uneven filling of the orbitals or slight distortion can give a site a gradient or an asymmetry that the structure's symmetry forbids. Where it makes a site's atoms differ, the largest is given. An NQR line leaves out the hyperfine field of that order, which would split it."], "caution": "The crystal's structure or ground state is in some doubt; see the notes after the results.", "values": {"sites": {"Ta": {"Vzz_1e21_V_per_m2": -15.1, "asymmetry": 0.0, "isotope": "181Ta", "quadrupole_coupling_size_MHz": 1155, "highest_NQR_line_MHz": 248}, "W1": {"Vzz_1e21_V_per_m2": -16.6, "asymmetry": 0.0}, "W2": {"Vzz_1e21_V_per_m2": -16.8, "asymmetry": 0.0}, "Se1": {"Vzz_1e21_V_per_m2": -8.8, "asymmetry": 0.0}, "Se2": {"Vzz_1e21_V_per_m2": -8.21, "asymmetry": 0.0}, "Se3": {"Vzz_1e21_V_per_m2": -8.2, "asymmetry": 0.0}, "Se4": {"Vzz_1e21_V_per_m2": -8.46, "asymmetry": 0.0}, "S1": {"Vzz_1e21_V_per_m2": -3.24, "asymmetry": 0.0, "Vzz_axis": "along c", "isotope": "33S", "quadrupole_coupling_size_MHz": 5.43, "highest_NQR_line_MHz": 2.71}, "S2": {"Vzz_1e21_V_per_m2": -3.28, "asymmetry": 0.0, "Vzz_axis": "along c", "isotope": "33S", "quadrupole_coupling_size_MHz": 5.5, "highest_NQR_line_MHz": 2.75}}}, "structure": {"cell": {"a": 3.311, "c": 57.522}, "sites": [["Ta", "3a", 0, 0, 0], ["W", "3a", 0, 0, 0.2238], ["W", "3a", 0, 0, 0.4438], ["Se", "3a", 0, 0, 0.0816], ["Se", "3a", 0, 0, 0.1393], ["Se", "3a", 0, 0, 0.5283], ["Se", "3a", 0, 0, 0.586], ["S", "3a", 0, 0, 0.3062], ["S", "3a", 0, 0, 0.3605]], "relaxed_in": "r²SCAN+rVV10", "starting_structure": "a calculated one from the Alexandria database"}, "ground_state": {"method": "r²SCAN+rVV10", "program": "dft", "energy_above_hull_meV_per_atom": 8, "magnetic_order": "ferromagnetic", "kind_of_order_is_decided_in_this_method": false}, "notes_on_the_results": {"notes": ["By Löwdin's projections in the DFT code, S1's p orbital along the axis of Vzz holds 1.56 electrons, and the two across it 1.46 each on average; S2's p orbital along the axis of Vzz holds 1.56 electrons, and the two across it 1.46 each on average. These counts move charge from anions to cations, so they compare only between sites with like neighbours, and to about 0.03 electron. In our tests an imbalance of under 0.2 electron followed the gradient poorly.", "At Ta, W1, W2, Se1, Se2, Se3 and Se4, a coarser mesh of k-points may change the gradient by up to a quarter, or by 0.04 × 10²¹ V/m² where it is small.", "The remaining notes are on the crystal's structure and ground state.", "The crystal's relaxation moved far from the starting structure.", "The crystal's relaxation began in space group P3m1 with 9 atoms in the primitive cell, and didn't keep that symmetry.", "The magnetic order is undecided, since the lowest states are too close to rank with confidence. DFT often gives a metal weak moments that the real one lacks, so this one's may not be real."]}, "run_times": {"this_property": ["r²SCAN+rVV10 single point with electric field gradients (9 atoms, 2,250 k-points, spin-polarised): 8.0 min on 16 vCPUs (Intel Xeon).", "r²SCAN+rVV10 single point with electric field gradients on a coarser k-mesh as a check (9 atoms, 1,200 k-points, spin-polarised): 3.9 min on 16 vCPUs (Intel Xeon).", "r²SCAN+rVV10 single point (9 atoms, 512 k-points, spin-polarised): 6.4 min on 16 vCPUs (AMD EPYC).", "Together these used 4.9 vCPU-hours."]}}